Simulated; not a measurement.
{"title": "Later ligand exchange, on hydroxylated anatase TiO₂(001), with 4.7 terminal OH per nm²: first Ti(OiPr)₄ binds at O–H and loses OiPr as iPrOH; then the grafted group loses OiPr as iPrOH to another O–H; and in this step the grafted group loses OiPr as iPrOH to another O–H", "sort": "later ligand exchange", "process": "Steps of this sort occur in a precursor's half-cycle of atomic layer deposition. These molecules and this surface are one of many combinations that were calculated for comparison, and need not be a working process.", "equation": "O–H* + (O)₂Ti(OiPr)₂* → (O)₃Ti(OiPr)* + iPrOH", "notation": "A star marks what is bound to the surface. The atoms before a grafted atom count the surface's hydrogens that its ligands have taken, and it may be bonded to more. OiPr is isopropoxo.", "surface": "hydroxylated anatase TiO₂(001), with 4.7 terminal OH per nm², carrying the product of O–H* + Ti(OiPr)₄ → O–Ti(OiPr)₃* + iPrOH, and then of O–H* + O–Ti(OiPr)₃* → (O)₂Ti(OiPr)₂* + iPrOH. Its Ti atom is bonded to two O of the face's own", "molecules": ["Ti(OiPr)₄, tetraisopropoxotitanium (TTIP)", "iPrOH, isopropanol"], "series": [{"series": "on several surfaces: first Ti(OiPr)₄ binds at X–H and loses OiPr as iPrOH; then the grafted group loses OiPr as iPrOH to another X–H; and in this step the grafted group loses OiPr as iPrOH to another X–H", "what_changes": "the surface", "here": "hydroxylated anatase TiO₂(001), with 4.7 terminal OH per nm²"}, {"series": "on hydroxylated anatase TiO₂(001), with 4.7 terminal OH per nm²: first TiL₄ binds at O–H and loses L as HL; then the grafted group loses L as HL to another O–H; and in this step the grafted group loses L as HL to another O–H", "what_changes": "the ligand L", "here": "OiPr"}, {"series": "on hydroxylated anatase TiO₂(001), with 4.7 terminal OH per nm²: Ti(OiPr)₄ loses one OiPr after another, the first as it arrives from the gas", "what_changes": "the number of ligands already lost", "here": 2}], "method": {"slab": "The slab was cut from the bulk crystal, with 4 trilayers, of which the lowest 2 are held. Split water has opened every third row of its Ti–O–Ti bridges, at places that were sought with the learned potential PET-MAD and ranked in r²SCAN+rVV10. Its back has the same ending, which is held too. The cell has r²SCAN+rVV10's own lattice constants. The spacing of the opened rows is this cell's, and the slab leaves out the real clean face's reconstruction. One OH in six gives no hydrogen bond. For this record DFT relaxed all but the 63 held atoms of the slab's 147 (Ti₃₇C₆H₂₄O₈₀), in a periodic cell of 11.33 by 11.33 Å at 90° (1.28 nm²) that is 30 Å high.", "dft": "Plane-wave PAW DFT in our DFT code, with a cutoff of 540 eV (around which the plane waves fade out), a 2×2 mesh of k-points shifted from Γ by 0.5 and 0.5 of a step, Gaussian smearing of 0.01 eV and a dipole correction. Each gas is one molecule in a box, at the same cutoff. Structures were converged on r²SCAN+rVV10's own forces, to 0.03 eV/Å unless a doubt says otherwise, by our optimiser, in which a learned potential only chooses the next point. Each energy is then a single point with a search for lower electronic states, magnetic ones included. The values in HSE06-D3(BJ), rev-vdW-DF2, RPBE and ωB97M-V are such single points on r²SCAN+rVV10's structures, and not those methods' own minima or saddles. RPBE has no dispersion term, so can put a state that dispersion binds, as it does a large adsorbed molecule, far too high.", "search": "Paths were searched with the potential PET-MAD (PET-MAD-S 1.6, learned from r²SCAN without spin), with D3(BJ) added. From 20 choices of reacting atoms it relaxed 220 poses with the bonds half made, tried to climb from 32 of them to saddles, and drove the bonds from 20 other starts, and found 36 paths, repeats included. The choices were of these sorts: at an OH bonded to one Ti, with that group's own hydrogen; at an OH bonded to one Ti, with the proton of a neighbour, an OH bonded to one Ti; at an O atom bonded to three Ti, with the proton of a neighbour, an OH bonded to one Ti. A second learned potential made 192 further searches for saddles. The path that is given began as the second potential's proposal. 9 of the lowest paths were then tried in DFT. The record gives one that runs downhill from the gas if there is one, and otherwise the lowest, preferring those without side reactions. Each saddle has a negative curvature in DFT, and was followed down on both sides. A lower path, or another reaction altogether, may exist.", "zero_point_terms": "They are harmonic, from the vibrations of 13 atoms at and around the reacting bonds, with all the others held. Each is for r²SCAN+rVV10's own states, and needn't suit a method whose value is between others. None is given for a value whose free molecule isn't wholly among those atoms.", "warnings": "The optimiser's points go through the program's interface for dynamics, which can warn of a trajectory's energy whenever the search jumps to an unrelated structure. A real change of electronic state at a given structure shows against its single point, and is then listed as a doubt."}, "known_errors": ["This sort of step missed our check against measurements. Against 4 measured apparent activation energies, of silanes with silica's OH and of water with Al–CH₃, with zero-point terms added, r²SCAN+rVV10 was off by 0.27 eV on average (31% of their mean size), and too low in 2. On the same structures the error was 0.26 eV (30%) in HSE06-D3(BJ), 0.28 eV (33%) in rev-vdW-DF2, 0.48 eV (56%) in RPBE. Of 5 differences over 0.3 eV between those cases, r²SCAN+rVV10 had the right sign in 3, and was off by 0.45 eV (55%) on average. One reference was measured in supercritical CO₂, and one is our slope through two measured rates. No barrier of a metal precursor, or on a nitride, was checked. As a rough test of energies, one molecule's ligand exchanges in r²SCAN+rVV10 released this share of a whole cycle's measured heat, which includes the film's condensation: 72% for Al₂O₃.", "In 97 random steps of this kind, searched with one potential, a second search with twice the tries found a path more than 0.1 eV lower, or one with no barrier, in 16, where barriers averaged 0.9 eV. Three slower ones hadn't ended, and neither search can find a mechanism that wasn't among its routes.", "On our structures, mostly of non-metals, VASP's single points repeated 133 of r²SCAN+rVV10's barriers to 0.008 eV on average (1% of their mean size), and 159 reaction energies to 0.012 eV (1%). A finer k-mesh moved such values by under 0.01 eV on average (under 1%), and by 0.17 eV at most.", "Energies are electronic ones, extrapolated to no smearing, with no zero-point, thermal or entropy terms and no spin–orbit coupling. They hold for this slab and coverage, and the slab's size wasn't varied for this case."], "doubts": ["Some of these results are doubtful; see the notes after them."], "reacting_bonds": {"site_and_mechanism": "at an OH bonded to one Ti, with the proton of a neighbour, an OH bonded to one Ti", "bonds_to_form": ["H120–O140", "Ti125–O115"], "bonds_to_break": ["O117–H120"], "pairs_that_the_search_drew_together": ["H123–O117"], "bonds_free_to_break_or_stay": ["Ti125–O140", "O115–H123"]}, "outcome": "Two saddles were found on the path. The path's largest rise is from the surface before the step to the products apart.", "values": [{"quantity": "barrier", "definition": "The energy of saddle 1 less that of the surface before the step. It's the path's largest rise from a minimum to a later saddle. The path itself starts 0.14 eV above the latter, and no barrier between those two was calculated. In HSE06-D3(BJ), RPBE and ωB97M-V, another of the path's saddles or minima gives a larger value, which is the one given.", "eV": {"r²SCAN+rVV10": 0.42, "HSE06-D3(BJ)": 0.55, "rev-vdW-DF2": 0.45, "RPBE": 0.81, "ωB97M-V": 0.52}, "agreement": "The slab's 4 methods with dispersion span 0.13 eV, or 31% of r²SCAN+rVV10's value.", "zero_point_term_to_add_eV": {"r²SCAN+rVV10": -0.02}}, {"quantity": "reverse barrier", "definition": "The energy of saddle 1 less that of the path's end. It's the largest such rise on the way back from the path's end. In HSE06-D3(BJ), RPBE and ωB97M-V, another of the path's saddles or minima gives a larger value, which is the one given.", "eV": {"r²SCAN+rVV10": 0.13, "HSE06-D3(BJ)": 0.13, "rev-vdW-DF2": 0.12, "RPBE": 0.12, "ωB97M-V": 0.15}, "agreement": "The slab's 4 methods with dispersion span 0.03 eV, or 23% of r²SCAN+rVV10's value.", "zero_point_term_to_add_eV": {"r²SCAN+rVV10": -0.04}}, {"quantity": "largest rise", "definition": "Each method's own largest rise from one state to a later one, between the reactants and the products, among the states that it calculated. In r²SCAN+rVV10 it's from the surface before the step to the products apart.", "eV": {"r²SCAN+rVV10": 1.06, "HSE06-D3(BJ)": 1.17, "rev-vdW-DF2": 1.05, "RPBE": 0.81, "ωB97M-V": 1.02}, "agreement": "The slab's 4 methods with dispersion span 0.15 eV, or 14% of r²SCAN+rVV10's value."}, {"quantity": "reaction energy", "definition": "The energy of the products apart less that of the surface before the step. It's negative where the step releases energy. The surface after was relaxed from this path's end, and may not be in its lowest form.", "eV": {"r²SCAN+rVV10": 1.06, "HSE06-D3(BJ)": 1.17, "rev-vdW-DF2": 1.05, "RPBE": 0.57, "ωB97M-V": 1.02}, "agreement": "The slab's 4 methods with dispersion agree on the sign, and span 0.15 eV, or 14% of r²SCAN+rVV10's value. RPBE, without dispersion, has the same sign as r²SCAN+rVV10."}, {"quantity": "reaction energy to the lowest product found", "definition": "The same equation's energy, to the lowest product of a separate search over sites and conformers, which a learned potential proposed and DFT relaxed. No path to that product was calculated. This case's series take this value. Its route or site, before it relaxed: at an OH bonded to one Ti, with the proton of a neighbour, an OH bonded to one Ti. In it O118 is bonded to H121, Ti104 and Ti125; O119 is bonded to Ti108 and Ti125; H121 is bonded to O118; Ti125 is bonded to O129, O116, O122, O119 and O118.", "eV": {"r²SCAN+rVV10": 0.97, "HSE06-D3(BJ)": 1.09, "rev-vdW-DF2": 0.97, "RPBE": 0.56, "ωB97M-V": 0.95}, "agreement": "The slab's 4 methods with dispersion agree on the sign, and span 0.14 eV, or 14% of r²SCAN+rVV10's value. RPBE, without dispersion, has the same sign as r²SCAN+rVV10."}, {"quantity": "reaction energy before anything leaves", "definition": "The energy of the path's end less that of the surface before the step.", "eV": {"r²SCAN+rVV10": 0.28, "HSE06-D3(BJ)": 0.42, "rev-vdW-DF2": 0.33, "RPBE": 0.69, "ωB97M-V": 0.37}, "agreement": "The slab's 4 methods with dispersion agree on the sign, and span 0.14 eV, or 50% of r²SCAN+rVV10's value. RPBE, without dispersion, has the same sign as r²SCAN+rVV10.", "zero_point_term_to_add_eV": {"r²SCAN+rVV10": 0.02}}, {"quantity": "desorption energy of what leaves", "definition": "The energy of the products apart less that of the path's end. It includes the surface's relaxation afterwards, and no barrier to it was searched for.", "eV": {"r²SCAN+rVV10": 0.78, "HSE06-D3(BJ)": 0.75, "rev-vdW-DF2": 0.72, "RPBE": -0.12, "ωB97M-V": 0.65}, "agreement": "The slab's 4 methods with dispersion agree on the sign, and span 0.13 eV, or 17% of r²SCAN+rVV10's value. RPBE, without dispersion, has the opposite sign to r²SCAN+rVV10."}], "notes": ["No rate is given, since the barrier or the vibrations that were calculated don't support one."], "states": {"about": "All of these are r²SCAN+rVV10's, unless a key names another method. An atom's number is its place in the cell, and a bonded neighbour is any atom within about 1.3 times the sum of the covalent radii, which at a saddle can be a mere contact. Energies count from the surface before the step, with any arriving gas far away. An imaginary wavenumber is from DFT's curvature along a direction that the optimiser's model gave, so its size is a lower limit. Stiff vibrations are the harmonic ones above 1300 cm⁻¹, of the atoms around the reacting bonds alone. A slab's gap and edges are those of the whole thin slab at its k-points, surface states and underside included, so they aren't the material's own. Those points omit Γ, so they can overstate even the slab's gap, and serve only to compare states. Where a molecule has no bound empty level, its LUMO is a state of its box. The dipole is the whole cell's, and is positive where its positive end is on top.", "in_order": [{"state": "the surface before the step", "is": "a minimum", "energy_eV": 0.0, "lengths_Å": {"H120–O140": 2.84, "Ti125–O115": 3.86, "O117–H120": 1.01, "H123–O117": 2.76, "Ti125–O140": 1.83, "O115–H123": 0.99}, "stiff_vibrations_per_cm": [1360, 2875, 2999, 3308], "bonded_neighbours_Å": {"O115": "H123 0.99, Ti103 1.83", "O117": "H120 1.01, Ti107 1.78", "H120": "O117 1.01", "H123": "O115 0.99", "Ti125": "O129 1.77, O116 1.80, O122 1.81, O140 1.83", "O140": "C138 1.44, Ti125 1.83"}, "bader_charges_e": {"O115": -1.2, "O117": -1.18, "H120": 0.65, "H123": 0.64, "Ti125": 2.28, "O140": -1.16}, "gap_eV": {"r²SCAN+rVV10": 2.73, "HSE06-D3(BJ)": 3.83}, "band_edges_from_the_vacuum_eV": {"r²SCAN+rVV10": {"highest_filled": -6.91, "lowest_empty": -4.19}, "HSE06-D3(BJ)": {"highest_filled": -7.69, "lowest_empty": -3.85}}, "dipole_e_Å": 0.51}, {"state": "the path's start", "is": "a minimum", "energy_eV": 0.14, "lengths_Å": {"H120–O140": 1.75, "Ti125–O115": 3.97, "O117–H120": 0.99, "H123–O117": 1.6, "Ti125–O140": 1.83, "O115–H123": 0.99}}, {"state": "saddle 1", "is": "a saddle", "energy_eV": 0.42, "lengths_Å": {"H120–O140": 1.49, "Ti125–O115": 2.64, "O117–H120": 1.03, "H123–O117": 1.68, "Ti125–O140": 1.89, "O115–H123": 0.99}, "angles_deg": {"O117–H120–O140": 165, "Ti125–O140–H120": 115, "O140–Ti125–O115": 74, "H123–O115–Ti125": 100}, "imaginary_wavenumber_per_cm": 53, "stiff_vibrations_per_cm": [1306, 1351, 2524, 3001, 3280], "bonded_neighbours_Å": {"O115": "H123 0.99, Ti103 1.85", "O117": "H120 1.03, Ti107 1.82", "H120": "O117 1.03", "H123": "O115 0.99", "Ti125": "O129 1.77, O122 1.81, O116 1.85, O140 1.89", "O140": "C138 1.44, Ti125 1.89"}, "bader_charges_e": {"O115": -1.22, "O117": -1.22, "H120": 0.64, "H123": 0.63, "Ti125": 2.29, "O140": -1.17}, "gap_eV": {"r²SCAN+rVV10": 2.75, "HSE06-D3(BJ)": 3.86}, "dipole_e_Å": 0.45}, {"state": "intermediate 1", "is": "a minimum", "energy_eV": 0.39, "lengths_Å": {"H120–O140": 1.42, "Ti125–O115": 2.27, "O117–H120": 1.05, "H123–O117": 1.68, "Ti125–O140": 1.91, "O115–H123": 0.99}}, {"state": "saddle 2", "is": "a saddle", "energy_eV": 0.39, "lengths_Å": {"H120–O140": 1.31, "Ti125–O115": 2.23, "O117–H120": 1.1, "H123–O117": 1.66, "Ti125–O140": 1.94, "O115–H123": 0.99}, "angles_deg": {"O117–H120–O140": 165, "Ti125–O140–H120": 112, "O140–Ti125–O115": 80, "H123–O115–Ti125": 103}, "imaginary_wavenumber_per_cm": 106, "stiff_vibrations_per_cm": [1309, 1378, 1613, 3007, 3172], "bonded_neighbours_Å": {"O115": "H123 0.99, Ti103 1.93, Ti125 2.23", "O117": "H120 1.10, Ti107 1.80", "H120": "O117 1.10", "H123": "O115 0.99", "Ti125": "O129 1.77, O122 1.83, O116 1.87, O140 1.94, O115 2.23", "O140": "C138 1.44, Ti125 1.94"}, "bader_charges_e": {"O115": -1.26, "O117": -1.2, "H120": 0.64, "H123": 0.63, "Ti125": 2.31, "O140": -1.19}, "gap_eV": {"r²SCAN+rVV10": 2.68, "HSE06-D3(BJ)": 3.79}, "dipole_e_Å": 0.43}, {"state": "the path's end", "is": "a minimum", "energy_eV": 0.28, "lengths_Å": {"H120–O140": 1.01, "Ti125–O115": 2.14, "O117–H120": 1.52, "H123–O117": 1.54, "Ti125–O140": 2.08, "O115–H123": 1.02}, "stiff_vibrations_per_cm": [1307, 1344, 1475, 2675, 2818, 3055], "bonded_neighbours_Å": {"O115": "H123 1.02, Ti103 1.95, Ti125 2.14", "O117": "Ti107 1.73", "H120": "O140 1.01", "H123": "O115 1.02", "Ti125": "O129 1.78, O122 1.82, O116 1.82, O140 2.08, O115 2.14", "O140": "H120 1.01, C138 1.46, Ti125 2.08"}, "bader_charges_e": {"O115": -1.28, "O117": -1.13, "H120": 0.64, "H123": 0.64, "Ti125": 2.31, "O140": -1.22}, "gap_eV": {"r²SCAN+rVV10": 2.93, "HSE06-D3(BJ)": 4.03}, "dipole_e_Å": 0.58}, {"state": "the surface after the step", "is": "a minimum", "lengths_Å": {"Ti125–O115": 1.94, "H123–O117": 0.97, "O115–H123": 2.16}, "stiff_vibrations_per_cm": [3717], "bonded_neighbours_Å": {"O115": "Ti103 1.76, Ti125 1.94", "O117": "H123 0.97, Ti107 1.90, Ti125 2.19", "H123": "O117 0.97", "Ti125": "O129 1.76, O116 1.85, O122 1.89, O115 1.94, O117 2.19"}, "bader_charges_e": {"O115": -1.12, "O117": -1.21, "H123": 0.61, "Ti125": 2.31}, "gap_eV": {"r²SCAN+rVV10": 2.92, "HSE06-D3(BJ)": 4.02}, "band_edges_from_the_vacuum_eV": {"r²SCAN+rVV10": {"highest_filled": -7.12, "lowest_empty": -4.2}, "HSE06-D3(BJ)": {"highest_filled": -7.88, "lowest_empty": -3.86}}, "dipole_e_Å": 0.5, "other_bonds_since_the_reactants": "O117–Ti125 formed"}, {"state": "the leaving gas", "is": "a molecule of C₃H₈O", "lengths_Å": {"H120–O140": 0.96}, "stiff_vibrations_per_cm": [1339, 1392, 2948, 3813], "bonded_neighbours_Å": {"H120": "O140 0.96", "O140": "H120 0.96, C138 1.43"}, "bader_charges_e": {"H120": 0.55, "O140": -1.11}, "homo_lumo_gap_eV": {"r²SCAN+rVV10": 6.31, "HSE06-D3(BJ)": 6.9}}]}, "structures": {"about": "Positions in Å of the reacting groups and the atoms that hold them, with the vacuum along +z. The slab is periodic in its plane, so two bonded atoms may be printed a cell apart. The minima and saddles are r²SCAN+rVV10's.", "the path's start": "Ti103 3.80 6.12 15.52; Ti107 3.75 1.42 15.50; O115 3.84 5.09 16.93; O116 0.16 5.13 17.02; O117 3.87 2.51 16.98; H120 3.13 2.62 17.63; O122 -0.13 2.35 17.05; H123 3.97 4.11 16.95; Ti125 0.32 3.71 18.14; O129 -0.81 3.90 19.49; C137 3.85 4.04 20.13; C138 2.57 3.23 20.07; C139 2.79 1.76 20.38; O140 2.00 3.34 18.76; H141 4.25 4.04 21.14; H142 3.67 5.07 19.82; H143 4.60 3.62 19.46; H144 1.84 3.65 20.78; H145 3.19 1.64 21.39; H146 1.86 1.20 20.30; H147 3.51 1.33 19.68", "saddle 1": "Ti103 3.70 6.05 15.49; Ti107 3.83 1.35 15.48; O115 3.20 4.83 16.78; O116 0.34 5.20 16.90; O117 4.24 2.43 16.89; H120 3.58 2.49 17.68; O122 0.13 2.50 17.00; H123 3.81 4.05 16.85; Ti125 1.04 3.79 17.88; O129 0.10 4.04 19.36; C137 3.90 1.84 20.30; C138 2.48 2.00 19.78; C139 1.87 0.67 19.37; O140 2.52 2.88 18.64; H141 3.90 1.24 21.21; H142 4.33 2.82 20.53; H143 4.53 1.34 19.56; H144 1.85 2.48 20.54; H145 1.85 -0.01 20.22; H146 0.84 0.80 19.02; H147 2.45 0.21 18.57", "saddle 2": "Ti103 3.68 6.01 15.49; Ti107 3.86 1.32 15.47; O115 3.07 4.72 16.79; O116 0.29 5.17 16.86; O117 4.27 2.41 16.83; H120 3.58 2.43 17.69; O122 0.23 2.54 16.97; H123 3.73 3.98 16.84; Ti125 1.25 3.84 17.75; O129 0.49 4.19 19.31; C137 3.93 1.46 20.11; C138 2.52 1.82 19.66; C139 1.71 0.59 19.28; O140 2.62 2.71 18.53; H141 3.89 0.85 21.01; H142 4.50 2.37 20.33; H143 4.45 0.90 19.33; H144 2.00 2.38 20.45; H145 1.64 -0.09 20.13; H146 0.70 0.87 18.98; H147 2.18 0.07 18.45", "the path's end": "Ti103 3.68 5.97 15.50; Ti107 3.87 1.30 15.47; O115 3.05 4.66 16.80; O116 0.26 5.18 16.89; O117 4.25 2.43 16.73; H120 3.40 2.41 18.00; O122 0.31 2.54 16.95; H123 3.67 3.85 16.79; Ti125 1.26 3.89 17.70; O129 0.58 4.20 19.31; C137 3.87 1.31 20.20; C138 2.49 1.71 19.70; C139 1.68 0.53 19.21; O140 2.66 2.68 18.64; H141 3.78 0.64 21.05; H142 4.44 2.19 20.51; H143 4.42 0.79 19.41; H144 1.95 2.26 20.48; H145 1.56 -0.20 20.02; H146 0.69 0.84 18.87; H147 2.19 0.03 18.38"}, "notes_on_the_results": {"doubts": ["The step draws O122 and O115, which are to hold Ti125, from 4.5 to 3.6 Å apart. Its energies include any strain of that, and may be far lower at a closer pair."]}, "run_times": ["search for the lowest product with the learned potential PET-MAD and D3(BJ), 3 runs (147 to 171 atoms): 768 to 1,206 s each on 16 vCPUs (AMD EPYC, Intel Xeon).", "first guesses at the step's saddles with the learned potential PET-MAD and D3(BJ), 3 runs (147 to 171 atoms): 693 to 1,113 s each on 16 vCPUs (AMD EPYC, Intel Xeon).", "relaxations with a learned potential, and not DFT, 3 runs (135 to 159 atoms): 30 to 52 s each on one shared H100.", "checks of the proposed structures with the learned potential PET-MAD and D3(BJ), 4 runs (147 to 171 atoms): 138 to 475 s each on 8 vCPUs (AMD EPYC).", "r²SCAN+rVV10 relaxation in our DFT code, with the learned potential PET-MAD choosing the steps, 17 runs (126 to 159 atoms): 88 to 745 s each on 16 vCPUs (AMD EPYC, AMD EPYC 9755, Intel Xeon).", "r²SCAN+rVV10 single point in our DFT code, with a search for lower electronic states, 22 runs (126 to 159 atoms): 220 to 953 s each on 16 vCPUs (AMD EPYC, Intel Xeon).", "r²SCAN+rVV10 relaxation of a molecule in our DFT code, with the learned potential PET-MAD choosing the steps (45 atoms): 53 s on 16 vCPUs (AMD EPYC).", "r²SCAN+rVV10 single point of a molecule in our DFT code, with a search for lower electronic states (45 atoms): 74 s on 16 vCPUs (AMD EPYC).", "search for the step's paths with the learned potential PET-MAD and D3(BJ) (147 atoms): 6,806 s on 16 vCPUs (AMD EPYC).", "searches for saddles and their ends with a learned potential, and not DFT, 3 runs (147 atoms): 32 to 391 s each on one shared H100.", "turning groups about their bonds, with no energies: 3 s on 4 vCPUs (AMD EPYC).", "r²SCAN+rVV10 search for saddles and their ends in our DFT code, with the learned potential PET-MAD choosing the steps (147 atoms): 4,883 s on 16 vCPUs (AMD EPYC).", "r²SCAN+rVV10 relaxation of a molecule in our DFT code, with the learned potential PET-MAD choosing the steps, 2 runs (12 atoms): 38 to 69 s each on 8 vCPUs (AMD EPYC, Intel Xeon).", "r²SCAN+rVV10 single point of a molecule in our DFT code, with a search for lower electronic states, 2 runs (12 atoms): 38 to 44 s each on 8 vCPUs (AMD EPYC, Intel Xeon).", "rev-vdW-DF2 single point in our DFT code, with a search for lower electronic states, 2 runs (135 to 147 atoms): 169 to 420 s each on 16 vCPUs (AMD EPYC, Intel Xeon).", "RPBE single point in our DFT code, with a search for lower electronic states, 2 runs (135 to 147 atoms): 120 to 264 s each on 16 vCPUs (AMD EPYC, AMD EPYC 9755).", "a run of our DFT code that needed more memory, 6 runs (135 to 147 atoms): 299 to 2,034 s each on 16 vCPUs (AMD EPYC, Intel Xeon, Intel Xeon 6975P-C).", "HSE06-D3(BJ) single point in our DFT code, with a search for lower electronic states, 2 runs (135 to 147 atoms): 927 to 1,562 s each on 32 vCPUs (AMD EPYC, AMD EPYC 9755).", "ωB97M-V single point in our DFT code, with a search for lower electronic states, 2 runs (135 to 147 atoms): 3,190 to 5,974 s each on 32 vCPUs (AMD EPYC, AMD EPYC 9755).", "rev-vdW-DF2 single point of a molecule in our DFT code, with a search for lower electronic states (12 atoms): 21 s on 8 vCPUs (AMD EPYC).", "RPBE single point of a molecule in our DFT code, with a search for lower electronic states (12 atoms): 8 s on 8 vCPUs (AMD EPYC).", "HSE06-D3(BJ) single point of a molecule in our DFT code, with a search for lower electronic states (12 atoms): 23 s on 8 vCPUs (AMD EPYC).", "ωB97M-V single point of a molecule in our DFT code, with a search for lower electronic states (12 atoms): 58 s on 8 vCPUs (AMD EPYC).", "rev-vdW-DF2 single points on 4 structures in our DFT code, with a search for lower electronic states (147 atoms): 614 s on 16 vCPUs (AMD EPYC 9R45).", "RPBE single points on 4 structures in our DFT code, with a search for lower electronic states (147 atoms): 517 s on 16 vCPUs (AMD EPYC).", "HSE06-D3(BJ) single points on 4 structures in our DFT code, with a search for lower electronic states (147 atoms): 2,679 s on 32 vCPUs (AMD EPYC).", "ωB97M-V single points on 4 structures in our DFT code, with a search for lower electronic states (147 atoms): 16,248 s on 32 vCPUs (Intel Xeon).", "r²SCAN+rVV10 force constants by finite differences in our DFT code, 5 runs (135 to 147 atoms): 1,348 to 5,598 s each on 16 vCPUs (AMD EPYC, Intel Xeon).", "r²SCAN+rVV10 force constants by finite differences in our DFT code (12 atoms): 69 s on 8 vCPUs (AMD EPYC)."]}